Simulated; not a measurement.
{"film": "amorphous InGaZnO₄", "defect": "one H in an oxygen vacancy", "method": "Plane-wave PAW DFT in VASP 6.6.1, with the potentials In_d, Ga_d_GW, Zn, O and H, at 450 eV, in a periodic amorphous cell of about 72 metal atoms, made self-consistent at the one k-point (¼, ¼, ¼). Each run begins with a rough one in PBEsol, which in a charged cell gives a BRMIX warning, as it starts from neutral atoms. Every run is a single point at a structure that r²SCAN relaxed in our DFT code, in a cell that a learned potential had quenched. A defect's structure is a minimum from a search about one site. It needn't be the lowest there, nor its charge the stable one. The cell has one defect for about 100 O, and a uniform background cancels any charge. Its O are matched to the perfect film's by the least movement, which also names any vacant site, and a distance from the defect is from the nearest of that site and its H. r²SCAN and LAK are meta-GGAs, and HSE06 is a screened hybrid. A shift is a core electron's binding energy, as XPS sees it, less its element's mean in the perfect cell. An initial-state shift has no hole, and is that of the depth of r²SCAN's 1s level, for the metals too. A shift with the hole comes from the cost in total energy of taking an electron from one atom's O 1s, In 3d, Ga 2p or Zn 2p shell and out of the cell, while the valence electrons relax, without spin, and the atoms and the other core electrons are held. That cost less the 1s level's depth is set against its mean over eight O, or two atoms of that metal, drawn at random from the perfect cell, and the difference is added to the initial-state shift. A defect's cell is aligned with the perfect one on the levels of the half of the atoms that lie furthest from the defect. The atoms described are any hydroxyl's O, the nearest metal to any H on metal and, where electrons are trapped, the nearby metal or pair of metals whose spheres gain most s electrons in r²SCAN. Beside an H, those must also match the metals that hold the electrons in our DFT code. If that leaves no O or no metal, the most changed one is added, which is that within 4 Å whose 1s level the defect moves most, up or down. In, Ga and Zn count as bonded to O within 2.65, 2.35 and 2.5 Å, and to H within 2.45, 2.2 and 2.25, and H to O within 1.3.", "film's_making": "The film is modelled by 8 cubic, periodic and stoichiometric cells of 168 atoms, with no surface and no hydrogen of their own. A learned potential cooled each from a melt, at 10 K/ps from 1,900 to 700 K, at no pressure. r²SCAN relaxed the cells to zero pressure, though a cube keeps a shear stress of about 1 GPa, and aged them: it put a vacancy (neutral, and +2) or a proton at each O, or a hydride beside each metal atom, relaxed, undid that and relaxed again, and kept any form that was over 0.04 eV lower with no O–O or metal–metal bond. A wider search can still find lower ones. A sputtered or ALD film isn't made so, and its structure may differ.", "known_errors": "An initial-state shift can have the wrong sign beside a defect: in our first 450 or so defects, r²SCAN's hole added 0.4 to 1.0 eV at a hydroxyl, and took 0.3 to 1.0 eV from a metal with trapped electrons, 0.2 ± 0.1 from a hydride's metal and 0.1 ± 0.2 from an O beside a vacancy. Beside a charged defect that was alone, with no free carriers, the shifts would be roughly 0.2 eV higher for each positive charge and lower for each negative one, which can be 100% of them, and that isn't added. The few drawn atoms leave the zero of the shifts with a hole unsure by about 0.04 eV, or 8% of a shift of 0.5 eV. In five defects' cells, a cutoff of 600 eV or four k-points moved r²SCAN's shifts by at most 0.01 eV, or 2% of their mean size. Between gases, such shifts were within about 5% of those of PySCF with all electrons, though each metal had only two or three gases. No larger cell was tried, and no second code has repeated a film.", "lab_check": "Against hydroxyls' measured O 1s shifts in eight crystalline hydroxides and oxyhydroxides, r²SCAN's were 14% (0.16 eV) off on average, mostly too small, which passes our bar of 25%. LAK's and HSE06's were 12% off. In amorphous InGaZnO₄, ZnGa₂O₄ and ZnAl₂O₄, seven separations of O 1s from a metal's line, less the same in that metal's own oxide, were 92% (0.23 eV) off in r²SCAN, which misses that bar, though the sources themselves scatter by 0.1 to 0.3 eV. The shifts of metal–metal bonds in GaSe and InSe had the right sign and were 33% too small, but are too few for a test. No shift at a vacancy or a hydride was checked.", "series": "XPS shifts: single H atoms in oxygen vacancies in amorphous InGaZnO₄", "cell": {"name": "cell 5, site 102", "atoms_with_no_defect": "In24 Ga24 Zn24 O96", "side_Å": 12.84, "film's_density_g/cm³": 5.84}, "charge": "+1", "hydrogen_is": "H on metal", "metals_about_the_vacant_site_in_the_perfect_film": "In2GaZn", "atoms_within_4_Å_of_the_defect_or_described_below,_by_their_numbers_in_this_cell,_xyz_in_Å": "the vacant site: -0.37 -0.30 0.14; H 167: 0.00 0.00 0.00; Zn 52: 1.39 -0.30 -1.04; In 2: -0.78 1.70 0.28; Ga 44: -0.75 -0.98 2.24; O 100: -2.30 -1.58 1.31; O 93: -1.22 0.84 2.32; In 15: -3.09 -0.55 -0.31; O 91: 2.73 -0.62 0.36; O 98: 0.67 -1.56 -2.27; O 119: -0.63 2.08 -1.82; O 136: 1.13 -0.74 2.55; O 161: 1.87 2.04 1.07; O 128: -2.78 1.42 -0.07; Ga 29: 2.35 0.47 1.81; O 95: -0.02 -2.92 1.84; Zn 68: -1.08 -2.53 -2.02; O 72: 2.25 1.30 -1.92; O 81: -2.55 -1.29 -2.27; Ga 31: 0.73 1.81 -2.96; In 10: 2.09 -2.48 1.48; O 108: -0.27 3.62 0.83; O 101: -0.89 -4.01 -0.83; O 141: 2.38 -3.16 -0.40; Zn 67: 3.24 2.25 -0.48", "atoms": [{"line": "O 1s of atom 100", "is": "the most changed O within 4 Å", "neighbours_(and_how_many_O_each_metal_has)": "Ga at 1.90 Å (5 O), Zn at 2.03 Å (5 O), In at 2.08 Å (4 O)", "from_the_defect_Å": 2.6, "in_the_perfect_film": "Ga at 1.93 Å (6 O), Zn at 1.94 Å (5 O), In at 2.07 Å (5 O)", "moved_from_there_Å": 0.16, "initial-state_shift_in_r²SCAN_eV": -0.01, "of_which_the_change_from_the_perfect_film_eV": 0.59, "shift_with_the_hole_eV": {"r²SCAN": -0.19, "LAK": -0.19, "HSE06": -0.19}}, {"line": "Zn 2p of atom 52", "is": "the nearest metal to an H on metal", "neighbours": "O at 1.91, 1.96 and 2.02 Å; H at 1.76 Å; nearest metal Ga at 2.93 Å", "from_the_defect_Å": 1.76, "in_the_perfect_film": "O at 1.92, 1.97, 1.98 and 2.12 Å; nearest metal Ga at 2.98 Å", "moved_from_there_Å": 0.18, "initial-state_shift_in_r²SCAN_eV": 0.83, "of_which_the_change_from_the_perfect_film_eV": 0.73, "shift_with_the_hole_eV": {"r²SCAN": 0.35, "LAK": 0.32, "HSE06": 0.37}}], "other_atoms_within_4_Å": {"columns": "the atom (and its neighbours), its distance from the defect in Å, its initial-state shift in r²SCAN, and the change in that from the perfect film, in eV", "rows": ["In 2 (4 O and 1 H, was 5 O) 1.89 0.14 0.54", "Ga 44 (5 O, was 6 O) 2.25 0.06 0.52", "O 93 (InGa2) 2.61 -0.14 0.41", "In 15 (4 O, was 5 O) 2.78 -0.03 0.39", "O 91 (InGaZn2) 2.82 0.15 0.14", "O 98 (GaZn2) 2.83 -0.08 0.20", "O 119 (InGaZn) 2.84 -0.17 0.08", "O 136 (InGa2Zn) 2.88 0.13 0.24", "O 161 (Ga2Zn) 2.97 0.60 0.00", "O 128 (In2Zn) 2.97 -0.26 0.39", "Ga 29 (4 O) 3.00 0.04 0.10", "O 95 (InGa3) 3.15 0.47 0.13", "Zn 68 (4 O) 3.18 0.06 0.14", "O 72 (GaZn3) 3.23 0.34 0.16", "O 81 (InZn3) 3.39 0.30 0.19", "Ga 31 (4 O) 3.55 -0.02 0.07", "In 10 (6 O) 3.55 0.08 0.10", "O 108 (In2Ga) 3.72 0.16 0.05", "O 101 (InGaZn) 3.88 -0.23 0.04", "O 141 (InGaZn) 3.97 -0.58 0.00", "Zn 67 (4 O) 3.97 0.41 0.05"]}, "initial-state_shifts_in_r²SCAN_of_the_cell's_95_O": {"mean_change_from_the_perfect_film_of_the_14_within_4_Å_eV": 0.19, "greatest_eV": {"here": 0.72, "at_the_same_sites_in_the_perfect_film": 0.68}, "number_over_+0.8_eV": {"here": 0, "at_the_same_sites_in_the_perfect_film": 0}}, "rough_addition_to_the_shifts_beside_the_defect_if_it_were_alone,_with_no_background_or_free_carriers,_as_a_point_charge_in_the_film's_calculated_static_permittivity_eV": 0.2, "mean_seconds_for_one_hole_on_16_vCPUs,_with_the_last_two_starting_from_r²SCAN's_orbitals": {"the start in PBEsol": 343, "r²SCAN": 640, "LAK": 586, "HSE06": 3555}, "run_times": ["r²SCAN ground state, with core levels and field gradients, in VASP, 2 runs (168 atoms): 502 to 1,599 s each on 16 vCPUs (AMD EPYC, Intel Xeon).", "single points with a core hole in r²SCAN, then LAK, then HSE06, in VASP, 2 runs (168 atoms): 4,387 to 5,865 s each on 16 vCPUs (AMD EPYC, Intel Xeon).", "LAK ground state, with core levels and field gradients, in VASP (168 atoms): 605 s on 16 vCPUs (AMD EPYC).", "HSE06 ground state, with core levels and field gradients, in VASP (168 atoms): 3,233 s on 16 vCPUs (AMD EPYC)."]}